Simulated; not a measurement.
{"formula": "Ca8PdPt2", "space_group": "Cm", "property": "Bader charges", "method": {"name": "r²SCAN, with Bader's analysis of the density", "program": "our DFT code", "known_error": "In our tests on over 100 crystals, our DFT code's and VASP's mean charges of an element differed by 0.01 e in the median, and by about 0.3 e at most, in perchlorates, where our DFT code's match a calculation with all the electrons."}, "notes": ["Sites are numbered by element in the order of the structure's list, and are given only where an element's atoms differ by 0.05 e or more.", "A Bader charge is not an oxidation state: in a salt it's usually smaller, and in an alloy it also counts how the atoms share the space.", "Our own script averages the atoms' charges, and gives any maximum of the density on a bond between two like atoms of a non-metal or metalloid to those atoms.", "Electrons between the atoms, as in an electride, count as an atom's unless the density has a maximum there.", "The values leave out spin–orbit coupling."], "values": {"mean_charges_e": {"Ca": 1.12, "Pd": -2.61, "Pt": -3.17}, "charges_of_unlike_sites_e": {"Ca1": 1.2, "Ca2": 1.19, "Ca3": 1.2, "Ca4": 1.0, "Ca5": 1.08}, "mean_basin_volumes_Å3": {"Ca": 20.1, "Pd": 54.7, "Pt": 58.2}}, "structure": {"cell": {"a": 8.789, "b": 12.894, "c": 6.121, "beta": 106.78}, "sites": [["Ca", "2a", 0, 0, 0], ["Ca", "2a", 0.2712, 0, 0.6068], ["Ca", "4b", 0.13, 0.2791, 0.7953], ["Ca", "4b", 0.3363, 0.3673, 0.3812], ["Ca", "4b", 0.4319, 0.1339, 0.1929], ["Pd", "2a", 0.6317, 0, 0.9774], ["Pt", "4b", 0.1389, 0.1853, 0.3073]], "relaxed_in": "r²SCAN", "starting_structure": "a calculated one from the Alexandria database"}, "ground_state": {"method": "r²SCAN", "program": "our DFT code", "energy_above_hull_meV_per_atom": 78, "magnetic_order": "none"}, "run_times": {"this_property": ["Our DFT code, r²SCAN single point with Bader charges (11 atoms, 288 k-points): 22 s on 16 vCPUs (AMD EPYC)."]}}